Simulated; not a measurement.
{"conductor": "NiAl (CsCl type)", "boundary": "Σ3 (111)[1-10] symmetric tilt boundary", "disorientation_deg": 60.0, "guest": "Cu in place of Al", "series": ["The resistance that guests add to the Σ3 (111)[1-10] symmetric tilt boundary of NiAl (CsCl type)", "The resistance that Cu adds to conductors' grain boundaries"], "method": "Landauer transmission at zero bias between two semi-infinite perfect crystals, from plane-wave PAW DFT in our DFT code, in r²SCAN, PBEsol and LAK (the meta-GGA of Lebeda, Aschebrock and Kümmel), all on one structure. The junction's potential comes from a slab of 61 atoms, with about 15 Å or more of each crystal, k-points that span 38 Å or more, a Gaussian smearing of 0.1 eV and no search for lower electronic states. Each crystal's potential comes from a bulk run of its own. The plane waves fade out smoothly around 480 eV in r²SCAN, 360 eV in PBEsol and 570 eV in LAK. The conductance per area, G, is averaged over the electrons' energies at 300 K, with the atoms at rest, and is summed over 1,084 inequivalent k-points in r²SCAN, which the program refined. With G₁ and G₂ the perfect crystals' ballistic conductances, the specific resistance is 1/G − (1/G₁ + 1/G₂)/2, a formula that takes the arriving electrons' directions to be randomised. 1 fΩ m² is 10⁻¹⁵ Ω m². Those sizes and methods are of the cell with 7.04 guests per nm². The clean boundary has the same cutoffs, in its own repeat.", "structure_found_by": "The clean boundary is flat, ordered and at 0 K. 665 trials on interatomic potentials, ranked by the learned potential PET-MAD, proposed its forms, at the crystal's own composition. r²SCAN relaxed the best in a periodic bicrystal, whose boundaries are about 14 Å apart, and this is the lowest that ended soundly, or the simplest that ties with it. It was then set between two perfect crystals at r²SCAN's lattice, which were held at the offset of that bicrystal's grains, and r²SCAN relaxed the 21 Å between them again, in a slab with about 7 Å or more of each. At 1.76 guests per nm², a learned potential proposed the guest's sites, r²SCAN relaxed 3 of them, and the lowest sound one was taken. Each denser cell starts from that site in a smaller repeat, with no new search, so it needn't be the lowest form at its coverage, and whether it would form wasn't calculated. Every cell was relaxed as a bicrystal with guests at one of its two boundaries, whose grains could part and slide, and then between perfect crystals as the clean one was. The guests are an ordered array, and not a random one. The dilute guest had no moment over 0.1 μB, so no cell has spin.", "tests": "On 15 ordered grain boundaries in 11 conductors, 25 Å of each crystal in the slab changed the resistance by at most 0.5%. Relaxing a region about 10 Å thicker around each of those boundaries changed its resistance by at most 2%. As a second code, SIESTA with TBtrans repeated 200 of our smaller ordered boundaries in PBEsol, on the same structures and by the same formula. Of those, 95 had a guest, and 183 were drawn at random. It gave no result on 2 more. Our DFT code's whole resistance differed from SIESTA's by a median 1.3%, and by at most 20%. In seven null tests, in which the guest was the host's own atom in a shaken supercell, the resistance came within 1.5% of the clean boundary's, and our margin for a real change is twice that. Without the refined run, what the guests add in the main method moved by a median 0.2% of the clean boundary's resistance, and by at most 3%, in 51 cells of 19 cases. A null test at copper's coherent twin was then 3.6% off, so without that run the margin is 7% at a boundary that reflects under a tenth.", "lab_check": "We found no usable measurement of what a known amount of an impurity adds to a boundary's resistance. On elemental metals' clean boundaries this method missed its lab check, as in earlier studies, since real polycrystals resisted up to several times as much.", "the_dilute_site": {"about": "In r²SCAN, PBEsol and RPBE, on r²SCAN's structures, scaled to each method's lattice, at a fixed length and at 0 K. A negative energy favours the boundary over the guest's lowest such site in the bulk. In 20 tests, twice the area moved such an energy by about 0.04 eV on average (3 to 6% of the mean size), and by 0.2 eV at most. The lab check above isn't of these energies.", "sort": "in place of Al", "distance_from_the_boundary's_plane_A": 3.58, "segregation_energy_eV": {"r²SCAN": -0.01, "PBEsol": 0.0, "RPBE": 0.02}}, "by_coverage": [{"guests_per_nm2": 1.76, "guests'_spacing_along_their_rows_and_between_those_A": [8.1, 7.0], "doubts": ["Some of these results are doubtful; see the notes after them."], "results": {"r²SCAN": {"specific_resistance_fOhm_m2": 0.792, "conductance_per_fOhm_m2": 0.5825, "perfect_crystal's_ballistic_conductance_per_fOhm_m2": 1.08, "percent_of_channels_reflected": 46.1, "program's_estimate_of_the_k_sum's_error_in_the_conductance_percent": 0.7}, "PBEsol": {"specific_resistance_fOhm_m2": 0.775, "conductance_per_fOhm_m2": 0.5892, "perfect_crystal's_ballistic_conductance_per_fOhm_m2": 1.08, "percent_of_channels_reflected": 45.7, "program's_estimate_of_the_k_sum's_error_in_the_conductance_percent": 0.7}, "LAK": {"specific_resistance_fOhm_m2": 0.817, "conductance_per_fOhm_m2": 0.5731, "perfect_crystal's_ballistic_conductance_per_fOhm_m2": 1.08, "percent_of_channels_reflected": 46.8, "program's_estimate_of_the_k_sum's_error_in_the_conductance_percent": 0.6}}, "clean_boundary's_specific_resistance_fOhm_m2": {"r²SCAN": 0.7, "PBEsol": 0.679, "LAK": 0.718}, "added_resistance_fOhm_m2": {"r²SCAN": 0.092, "PBEsol": 0.096, "LAK": 0.1}, "added_as_percent_of_the_clean": {"r²SCAN": 13, "PBEsol": 14, "LAK": 14}, "agreement": "All 3 methods with a value have it raise the resistance, by 13% to 14%.", "in_r²SCAN": {"guest's_neighbours_within_1.25_times_its_shortest_bonds_A": {"Ni": [2.37, 2.46, 2.46, 2.46, 2.46, 2.56, 2.56, 2.56], "Al": [2.75, 2.75, 2.75, 2.94, 2.94, 2.95]}, "widening_over_the_clean_boundary_A": -0.01, "grains'_slide_from_the_start_A": 0.0, "largest_change_in_a_distance_under_3.5_A_from_the_start_A": 0.0, "guest's_Bader_charge_e": -0.13}, "notes_on_the_results": {"doubts": ["In r²SCAN and PBEsol and LAK this cell or the clean one lacks the second, refined self-consistent run, so their difference is less sure."]}}, {"guests_per_nm2": 3.52, "guests'_spacing_along_their_rows_and_between_those_A": [4.0, 7.0], "doubts": ["Some of these results are doubtful; see the notes after them."], "results": {"r²SCAN": {"specific_resistance_fOhm_m2": 0.896, "conductance_per_fOhm_m2": 0.5493, "perfect_crystal's_ballistic_conductance_per_fOhm_m2": 1.08, "percent_of_channels_reflected": 49.2, "program's_estimate_of_the_k_sum's_error_in_the_conductance_percent": 0.6}, "PBEsol": {"specific_resistance_fOhm_m2": 0.874, "conductance_per_fOhm_m2": 0.557, "perfect_crystal's_ballistic_conductance_per_fOhm_m2": 1.09, "percent_of_channels_reflected": 48.7, "program's_estimate_of_the_k_sum's_error_in_the_conductance_percent": 0.7}, "LAK": {"specific_resistance_fOhm_m2": 0.931, "conductance_per_fOhm_m2": 0.5383, "perfect_crystal's_ballistic_conductance_per_fOhm_m2": 1.08, "percent_of_channels_reflected": 50.1, "program's_estimate_of_the_k_sum's_error_in_the_conductance_percent": 0.6}}, "clean_boundary's_specific_resistance_fOhm_m2": {"r²SCAN": 0.7, "PBEsol": 0.679, "LAK": 0.718}, "added_resistance_fOhm_m2": {"r²SCAN": 0.196, "PBEsol": 0.195, "LAK": 0.213}, "added_as_percent_of_the_clean": {"r²SCAN": 28, "PBEsol": 29, "LAK": 30}, "agreement": "All 3 methods with a value have it raise the resistance, by 28% to 30%.", "in_r²SCAN": {"guest's_neighbours_within_1.25_times_its_shortest_bonds_A": {"Ni": [2.36, 2.44, 2.46, 2.46, 2.46, 2.54, 2.54, 2.55], "Al": [2.77, 2.77, 2.77, 2.93, 2.93, 2.93]}, "widening_over_the_clean_boundary_A": -0.02, "grains'_slide_from_the_start_A": 0.02, "largest_change_in_a_distance_under_3.5_A_from_the_start_A": 0.05, "guest's_Bader_charge_e": -0.13}, "notes_on_the_results": {"doubts": ["In r²SCAN and PBEsol and LAK this cell or the clean one lacks the second, refined self-consistent run, so their difference is less sure."]}}, {"guests_per_nm2": 7.04, "guests'_spacing_along_their_rows_and_between_those_A": [4.0, 3.5], "doubts": ["Some of these results are doubtful; see the notes after them."], "results": {"r²SCAN": {"specific_resistance_fOhm_m2": 1.03, "conductance_per_fOhm_m2": 0.5116, "perfect_crystal's_ballistic_conductance_per_fOhm_m2": 1.08, "percent_of_channels_reflected": 52.7, "program's_estimate_of_the_k_sum's_error_in_the_conductance_percent": 0.6}, "PBEsol": {"specific_resistance_fOhm_m2": 1.01, "conductance_per_fOhm_m2": 0.518, "perfect_crystal's_ballistic_conductance_per_fOhm_m2": 1.08, "percent_of_channels_reflected": 52.2, "program's_estimate_of_the_k_sum's_error_in_the_conductance_percent": 0.6}, "LAK": {"specific_resistance_fOhm_m2": 1.08, "conductance_per_fOhm_m2": 0.4987, "perfect_crystal's_ballistic_conductance_per_fOhm_m2": 1.08, "percent_of_channels_reflected": 53.8, "program's_estimate_of_the_k_sum's_error_in_the_conductance_percent": 0.7}}, "clean_boundary's_specific_resistance_fOhm_m2": {"r²SCAN": 0.7, "PBEsol": 0.679, "LAK": 0.718}, "added_resistance_fOhm_m2": {"r²SCAN": 0.33, "PBEsol": 0.328, "LAK": 0.36}, "added_as_percent_of_the_clean": {"r²SCAN": 47, "PBEsol": 48, "LAK": 50}, "agreement": "All 3 methods with a value have it raise the resistance, by 47% to 50%.", "in_r²SCAN": {"guest's_neighbours_within_1.25_times_its_shortest_bonds_A": {"Ni": [2.35, 2.43, 2.46, 2.46, 2.46, 2.54, 2.54, 2.54], "Al": [2.78, 2.78, 2.78, 2.89, 2.89, 2.89]}, "widening_over_the_clean_boundary_A": -0.03, "grains'_slide_from_the_start_A": 0.01, "largest_change_in_a_distance_under_3.5_A_from_the_start_A": 0.06, "guest's_Bader_charge_e": -0.12}, "notes_on_the_results": {"doubts": ["In r²SCAN and PBEsol and LAK this cell or the clean one lacks the second, refined self-consistent run, so their difference is less sure."]}}], "the_boundary": {"about": "In r²SCAN, for the clean boundary in the periodic bicrystal. A bond joins unlike atoms within 3.1 Å. An atom is disturbed if its neighbours lie, as a root mean square, over a tenth of the shortest bond from their places in either grain.", "lattice_constants_A": [2.864, 2.864, 2.864], "energy_J_m2": 0.834, "excess_volume_A3_per_A2": 0.34, "repeat's_area_A2": 14.2, "the_boundary's_plane_is": "a mirror", "disturbed_atoms_per_nm2": 35.2, "net_bonds_missing_per_nm2": 14.1, "shortest_distances_A": {"bicrystal": {"Al–Al": 2.83, "Al–Ni": 2.34, "Ni–Ni": 2.36}, "bulk": {"Al–Al": 2.86, "Al–Ni": 2.48, "Ni–Ni": 2.86}}}, "structure_at_7.04_guests_per_nm2": {"guest's_place_among_the_atoms_between_counted_from_0": 8, "repeat_in_the_plane_A": [[4.05, 0.0, 0.0], [2.025, 3.5074, 0.0]], "lower_crystal": {"fills_the_heights_below_A": 3.067, "vectors_A": [[-2.025, 3.5074, 0.0], [-4.05, 0.0, 0.0], [-2.025, 1.1691, 1.6534]], "atoms_A": [["Ni", 3.04, 1.756, 4.307], ["Al", 3.04, 1.756, 6.787]]}, "atoms_between_A": [["Al", 5.065, 2.926, 3.48], ["Ni", 3.04, 1.757, 4.297], ["Al", 1.015, 0.587, 5.137], ["Ni", 5.066, 2.926, 5.959], ["Al", 3.041, 1.757, 6.785], ["Ni", 1.016, 0.588, 7.577], ["Al", 5.066, 2.926, 8.499], ["Ni", 3.041, 1.757, 9.238], ["Cu", 1.017, 0.588, 10.003], ["Ni", 5.067, 2.927, 10.985], ["Al", 3.042, 1.758, 11.705], ["Ni", 1.017, 0.589, 12.356], ["Al", 5.068, 2.928, 13.528], ["Ni", 1.018, 0.59, 14.71], ["Al", 3.043, 1.759, 15.289], ["Ni", 5.068, 2.928, 16.13], ["Al", 1.018, 0.591, 17.06], ["Ni", 3.043, 1.76, 17.815], ["Al", 5.068, 2.929, 18.662], ["Ni", 1.019, 0.591, 19.513], ["Al", 3.044, 1.76, 20.312], ["Ni", 5.069, 2.93, 21.155], ["Al", 1.019, 0.592, 21.977], ["Ni", 3.044, 1.761, 22.797], ["Al", 5.069, 2.93, 23.633]], "upper_crystal": {"fills_the_heights_above_A": 24.041, "vectors_A": [[2.025, -3.5074, 0.0], [4.05, 0.0, 0.0], [2.025, -1.1691, 1.6534]], "atoms_A": [["Ni", 3.044, 1.761, 17.841], ["Al", 3.044, 1.761, 20.321]]}}, "notes_on_the_results": {"doubts": ["In r²SCAN the guest hardly binds to this boundary, if at all, so it wouldn't gather there. Its site lies 3.6 Å from the plane, inside a grain."]}, "run_times": ["r²SCAN relaxation between two leads, in our DFT code, 2 runs (41 atoms): 14 to 67 s each on 16 vCPUs (AMD EPYC).", "r²SCAN relaxation of a bicrystal and its third vector, in our DFT code (128 atoms): 14 s on one H100.", "r²SCAN relaxation of a bicrystal and its third vector, in our DFT code (128 atoms): 12 s on 32 vCPUs (AMD EPYC).", "r²SCAN relaxation between two leads, in our DFT code, 2 runs (82 to 164 atoms): 58 to 167 s each on 32 vCPUs (AMD EPYC, Intel Xeon).", "r²SCAN transmission in our DFT code, 2 runs (122 to 244 atoms): 1,460 to 3,826 s each on 32 vCPUs (AMD EPYC, AMD EPYC 9755).", "PBEsol transmission in our DFT code, 2 runs (122 to 244 atoms): 919 to 5,658 s each on 32 vCPUs (Intel Xeon).", "LAK transmission in our DFT code, 2 runs (122 to 244 atoms): 1,993 to 5,232 s each on 32 vCPUs (AMD EPYC 9755, Intel Xeon).", "r²SCAN transmission in our DFT code, 2 runs (61 atoms): 159 to 699 s each on 16 vCPUs (Intel Xeon, Intel Xeon 6975P-C).", "PBEsol transmission in our DFT code, 2 runs (61 atoms): 201 to 946 s each on 16 vCPUs (Intel Xeon).", "LAK transmission in our DFT code, 2 runs (61 atoms): 148 to 502 s each on 16 vCPUs (AMD EPYC, AMD EPYC 9R45).", "r²SCAN relaxation of a bicrystal and its third vector, in our DFT code, 4 runs (32 to 64 atoms): 16 to 124 s each on 16 vCPUs (Intel Xeon, Intel Xeon 6975P-C)."]}